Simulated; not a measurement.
{"formula": "BiGaTeO6", "space_group": "P312", "property": "surface energy and band edges", "of": {"face": "(1 0 -1 0)", "terminations": ["Ga, with 2 O at 0.18 Å beneath it as cut", "BiO2, with Te at 1.47 Å beneath it as cut"]}, "method": {"name": "r²SCAN on a slab, with HSE06 for the band edges that are marked so", "program": "dft", "known_error": "In our tests on ten faces, ionisation energies were on average 0.4 eV off in HSE06 and 0.8 in r²SCAN, and up to 1.1 and 1.7 too low (MgO), and seven faces' affinities 0.3 and 0.4 eV off on average, and up to 0.9 and 1.2; the surface energy is untested."}, "notes": ["The cut breaks 7.7 Bi–O (2.39 Å) and 7.7 Ga–O (1.98 Å) bonds per nm², for the two new faces together.", "The slab's two sides differ, so its energy and stress are their means, and any pair of numbers is in the order of the terminations.", "The slab is bare and stoichiometric. A learned potential (PET-OMat) chose its cut and starting positions, from which r²SCAN relaxed it, with its middle held. A reconstruction may have been missed.", "The remaining notes are on the crystal's structure and ground state.", "With spin–orbit coupling a gap in r²SCAN is usually too narrow, so it needn't be nearer the real one than the gap without."], "structure": {"cell": {"a": 5.163, "c": 5.01}, "sites": [["Bi", "1a", 0, 0, 0], ["Ga", "1d", "1/3", "2/3", 0.5], ["Te", "1f", "2/3", "1/3", 0.5], ["O", "6l", 0.3741, 0.0073, 0.2854]], "relaxed_in": "r²SCAN", "starting_structure": "a calculated one from the Open Quantum Materials Database", "slab": {"atoms": 45, "thickness_A": 22.4, "surface_cell": {"a": 5.01, "b": 5.16, "gamma": 90.0}}}, "values": {"mean_surface_energy_J_per_m2": 0.92, "ionisation_energy_eV": [6.69, 5.9], "electron_affinity_eV": [3.85, 3.06], "ionisation_energy_hse06_eV": [7.17, 6.33], "electron_affinity_hse06_eV": [3.58, 2.75], "mean_tensile_surface_stress_averaged_over_directions_N_per_m": 0.4, "outer_atoms_move_out_from_slab_middle_A": [{"Ga": -0.34}, {"O": -0.1, "Bi": -0.23}]}, "ground_state": {"method": "r²SCAN", "program": "dft", "energy_above_hull_meV_per_atom": 0, "magnetic_order": "none"}, "notes_on_the_results": {"notes": ["The values leave out spin–orbit coupling, which takes the crystal's gap from 2.84 to 2.31 eV, and can move both band edges.", "The remaining notes are on the crystal's structure and ground state.", "Without spin–orbit coupling, a wide gap in r²SCAN of an oxide of Bi is typically within about 10% of the measured edge of absorption."]}, "run_times": {"this_property": ["The learned potential PET-OMat, first guess at the structure, which DFT may not use (9 atoms): 8 s on 4 vCPUs (Intel Xeon).", "The learned potential PET-OMat, screening and relaxations of candidate slabs, 4 runs (at most 128 atoms): from 83 s (1 face) to 6.5 min (12 faces) on 16 vCPUs, summing to 11 min.", "r²SCAN single point, 14 runs: from 17 s (54 atoms, 6 k-points, cell with vacuum) to 9.4 min (108 atoms, 55 k-points, cell with vacuum) on 16 vCPUs (AMD EPYC), summing to 20 min.", "r²SCAN single point, 10 runs: from 8 s (9 atoms, 96 k-points) to 5.8 min (9 atoms, 1,760 k-points) on 4 vCPUs (AMD EPYC), summing to 8.8 min.", "r²SCAN relaxation in a fixed cell (27 atoms, 16 k-points, cell with vacuum, 6 steps): 30 s on 4 vCPUs (AMD EPYC 9R45).", "r²SCAN relaxation in a fixed cell, 7 runs (cell with vacuum): from 27 s (45 atoms, 16 k-points, 5 steps) to 53 s (72 atoms, 8 k-points, 5 steps) on 16 vCPUs, summing to 4.5 min.", "r²SCAN single point with band energies, 4 runs (cell with vacuum): from 44 s (45 atoms, 16 k-points, bands at 38 k-points) to 2.0 min (72 atoms, 12 k-points, bands at 22 k-points) on 16 vCPUs (AMD EPYC), summing to 5.1 min.", "r²SCAN single point with band energies, 2 runs (9 atoms, bands at 1 k-point): 9 s (4×4×4 k-mesh) and 10 s (96 k-points) on 4 vCPUs (AMD EPYC).", "HSE06 single point with band energies (9 atoms, 96 k-points, bands at 3 k-points): 19 s on 16 vCPUs (AMD EPYC).", "HSE06 single point, 4 runs (cell with vacuum): from 3.2 min (27 atoms, 9 k-points) to 13 min (54 atoms, 6 k-points) on 16 vCPUs (AMD EPYC), summing to 29 min.", "Together these used 19 vCPU-hours.", "These runs were for 6 cuts of its faces together."]}}